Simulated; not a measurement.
{"step": "RhH(CO)4* → Rh(CO)4* + H*", "covered_by": "CO*, 6 in the cell, or 6.0 a nm²", "face": "Rh(111)", "about": "Part of a network of reactions for the thermal atomic layer deposition of Rh on itself. The slab was cut from the crystal at rev-vdW-DF2's lattice (a = 3.811 Å), and is 6.6 Å thick, with its lowest 50% of atoms held. In rev-vdW-DF2's tests of this slab with Cl, CO and an adatom, a finer k-mesh than the energies' moved an energy of adsorption by up to 0.01 eV (0.6%), a wider cell (where the site was the same) by 0.04 eV (2.1%), and more held layers by 0.06 eV (3.0%), where the percentages are of those energies' mean size. The clean slab has no moment in rev-vdW-DF2, but r²SCAN+rVV10 has a magnetic state that is 3 meV an atom lower, which isn't used.", "method": "Plane-wave PAW DFT in our DFT code. rev-vdW-DF2 made the structures and vibrations, from starts that learned potentials proposed, and r²SCAN+rVV10, optB88-vdW and RPBE are single points on those structures. optB88-vdW is close kin to rev-vdW-DF2, so their agreement shows little. RPBE has no dispersion, so it binds large fragments too weakly, to the slab and to each other. A star marks what is adsorbed. Energies are electronic, with no zero-point energy unless they say so. PET-MAD ran with D3 dispersion. The slab is Rh64, with its lowest 32 atoms held, in a cell of 1.01 nm² by 25 Å, with a dipole correction. Its k-mesh is 2×2 shifted for structures and 3×3 shifted for energies, which are extrapolated from a Gaussian smearing of 0.2 eV. Each energy had a search for lower electronic states. rev-vdW-DF2's also tested for a magnet, and the other methods have spin only where it found one. In a bond or a structure the slab's atoms are marked (s) and the layer's (l), and z is from the slab's highest atom under the layer alone. Atoms count as bonded within 1.22 times the sum of their covalent radii plus 0.1 Å, and hollows of different stacking aren't told apart. Wavenumbers are with the slab held still, so by the reduced mass the stretch of a bond to one of its atoms is too low, by up to about half where that atom is much the lighter. The layer is held still too, so the stretch of a heavy atom's bond to one of its light atoms can be several times too low. The layer's copies are spectators, and whatever the equation names is added to them. Every structure has that same count, which stay whole on the slab but are arranged anew, and its energy is taken against the layer alone, as its own search arranged it, which needn't be the lowest way. What is added can squeeze the spectators into the rest of a small cell, which can cost more than on a wide face at this coverage. Only a metal atom that is added, bare or in a complex, may bond to spectators, and not if one of its ligands is their like. Any other bond to one counts as another species, and so as another step. Whether such a layer would form, or last at a process's temperature, isn't tested here. Each reactant and product is at its lowest found, in a cell of its own with the whole layer. But RhH(CO)4* was sought by landing the free molecule, so a lower form may lie behind a barrier. A path may pass through such a form, and the values still count from the given one.", "the_layer_alone_in_rev-vdW-DF2": {"copies_by_their_bonds": {"C to 3 Rh": 6}}, "search": "The learned potential PET-MAD began 18 scans and 40 guesses with the bonds half made, tried tops in 64 further arrangements of the spectators, and refined the lowest. A further search put DFT's top on the clean face among the spectators. DFT tried only the lowest few paths, and a lower one may exist. Moves between sites, of the spectators too, are taken to be faster than the step.", "known_errors": ["Against 15 barriers of small molecules on Ru, Rh, Ir and NiAl, derived from measurements (three are those of functionals that match molecular beams, one of them RPBE), the mean absolute error was 0.41 eV (46% of the mean size) in rev-vdW-DF2, 0.50 (55%) in r²SCAN+rVV10, 0.35 (39%) in optB88-vdW and 0.16 (18%) in RPBE. On average rev-vdW-DF2 put the 7 from the gas 0.56 eV (77%) too low, the 5 splittings on the surface 0.29 eV (31%) too low and the 3 recombinations 0.28 eV (22%) too high. In rev-vdW-DF2, 29 differences between them of over 0.2 eV (0.87 on average) were 58% off, and 86% had the right sign. So rev-vdW-DF2 missed our pass mark (0.2 eV and 25%, with differences under 50% off and 85% right in sign). RPBE met it. Trends between faces are barely tested. No measured case had a halogen, a precursor or a large ligand, or was on Mo or a silicide.", "In all 26 whole reactions that were checked against tabulated enthalpies (of metal halides, carbonyls and RuO₄), all four methods put the way from the gaseous precursor to the film too far uphill, by a mean 1.6 to 1.9 eV a molecule (47% to 57% of the mean size). Their spread doesn't show this error, and how it's shared among the steps is unknown.", "That check is of clean faces. Among spectators only two values were checked, water's binding among O on Ru and CO's barrier to burning among O on Rh (with 0.44 of a layer, against the measured 0.5), and the mean absolute error was 0.18 eV (20% of the mean size) in rev-vdW-DF2, 0.33 (37%) in r²SCAN+rVV10, 0.18 (21%) in optB88-vdW and 0.27 (30%) in RPBE. These are too few for a pass.", "A lower arrangement may exist. A fragment that is no step's reactant has seldom had such a start.", "Of 161 random states and tops on covered faces, a search twice as long from another seed found one lower by over 0.1 eV for 29 (18%), by 1.12 eV at most, and only a higher one for 25. It found one for 1 of the 2 that had none.", "In 14 random cases with no spin in the narrower cells, VASP's r²SCAN+rVV10 gave the saddles' heights over their two ends within 0.008 eV of this program's on average (1.0% of their mean size), and 0.04 eV at worst."], "outcome": "The top is a saddle that was converged on DFT's forces, with a negative curvature along its mode. DFT relaxations from its two sides gave the structures before and after it. Those could stop at 0.05 eV/Å, so either may be a shelf and no true minimum.", "top_above_the_reactants_eV": {"covered": {"r²SCAN+rVV10": 0.19, "optB88-vdW": 0.22, "RPBE": 0.24}, "clean": {"rev-vdW-DF2": 0.04, "r²SCAN+rVV10": 0.05, "optB88-vdW": 0.03, "RPBE": 0.05}}, "top_above_the_free_molecule_eV": {"covered": {"r²SCAN+rVV10": -3.75, "optB88-vdW": -3.04, "RPBE": -0.8, "signs": "agree"}, "clean": {"rev-vdW-DF2": -3.7, "r²SCAN+rVV10": -4.35, "optB88-vdW": -3.6, "RPBE": -1.95}}, "top_above_the_products_eV": {"covered": {"r²SCAN+rVV10": 1.01, "optB88-vdW": 0.97, "RPBE": 0.92}}, "reaction_energy_eV": {"covered": {"rev-vdW-DF2": -0.79, "r²SCAN+rVV10": -0.82, "optB88-vdW": -0.74, "RPBE": -0.68, "range": "0.14 eV, 18% of their mean size (0.08 eV without RPBE)", "signs": "agree"}}, "rise_of_the_top_from_the_clean_face_eV": {"r²SCAN+rVV10": 0.59, "optB88-vdW": 0.57, "RPBE": 1.15, "signs": "agree"}, "rates": {"about": "By transition-state theory, at kT/h over the highest in free energy of the top and the two sides, with no tunnelling, diffusion or count of equivalent paths. Where two fragments meet, a constant is per site, and is to be multiplied by both coverages. The adsorbate's atoms vibrate harmonically on a rigid slab, with imaginary modes and those under 50 cm⁻¹ raised to that, which understates the entropy of what is loosely bound. They leave out the layer's own vibrations and the entropy of its arrangements.", "°C": [200, 300, 400], "forward": {"rev-vdW-DF2_zero_point_change_to_the_top_eV": -0.03, "rev-vdW-DF2_prefactor_over_the_top_at_300_°C_per_s": "1.0e+13", "log10_rate_constant_per_s": {"rev-vdW-DF2": [11.1, 11.5, 11.7], "r²SCAN+rVV10": [11.3, 11.6, 11.9], "optB88-vdW": [10.9, 11.3, 11.6], "RPBE": [10.7, 11.1, 11.4], "range": [0.6, 0.5, 0.5], "range_without_RPBE": [0.4, 0.3, 0.3]}}, "backward": {"rev-vdW-DF2_zero_point_change_to_the_top_eV": 0.03, "rev-vdW-DF2_prefactor_over_the_top_at_300_°C_per_s": "1.2e+13", "log10_rate_constant_per_s": {"rev-vdW-DF2": [2.1, 4.0, 5.4], "r²SCAN+rVV10": [2.0, 3.9, 5.3], "optB88-vdW": [2.4, 4.3, 5.6], "RPBE": [2.9, 4.7, 6.0], "range": [0.9, 0.8, 0.7], "range_without_RPBE": [0.4, 0.4, 0.3]}}, "from_the_gas": {"about": "Of an ideal gas that is trapped at every collision, and then either leaves or takes this step, on 15 sites a nm². It assumes a free way to where the path begins, which may be a ready hole in the layer, so the real chance may be orders of magnitude lower.", "collisions_per_site_and_s_at_10_Pa": [5500.0, 5000.0, 4600.0], "log10_chance_per_collision_if_the_way_in_is_free": {"rev-vdW-DF2": [0.0, 0.0, 0.0], "r²SCAN+rVV10": [0.0, 0.0, 0.0], "optB88-vdW": [0.0, 0.0, 0.0], "RPBE": [0.0, -0.4, -1.2], "range": [0.0, 0.4, 1.2], "range_without_RPBE": [0.0, 0.0, 0.0]}}}, "in_rev-vdW-DF2": {"apart": {"RhH(CO)4*": "Rh to 3 Rh; C to 1 Rh (×2); C to 3 Rh; H to 3 Rh", "Rh(CO)4*": "Rh to 3 Rh; C to 3 Rh; C to 1 Rh (×2)", "H*": "H to 3 Rh"}, "along_the_path": {"before": {"eV_against_the_top_on_the_structures_mesh": -0.2, "parting_Rh1–H10_Å": 1.8, "bonded": "Rh to 3 Rh; C to 1 Rh (×2); C to 3 Rh; H to 3 Rh"}, "top": {"eV_against_the_top_on_the_structures_mesh": 0.0, "parting_Rh1–H10_Å": 2.33, "bonded": "Rh to 3 Rh; C to 1 Rh (×2); C to 3 Rh; H to 3 Rh"}, "after": {"eV_against_the_top_on_the_structures_mesh": -0.16, "parting_Rh1–H10_Å": 2.93, "bonded": "Rh to 3 Rh; C to 1 Rh (×2); C to 3 Rh; H to 4 Rh"}}, "at_the_top": {"bonds_to_the_slab_Å": {"Rh1–Rh(s)": [2.8, 2.86, 2.91], "C2–Rh(s)": [2.02], "C4–Rh(s)": [1.99], "C8–Rh(s)": [2.05, 2.07, 2.08], "H10–Rh(s)": [1.68, 1.7, 1.7]}, "own_bonds_Å": {"Rh1–C2": 1.98, "C2–O3": 1.18, "Rh1–C4": 2.05, "C4–O5": 1.17, "Rh1–C6": 1.9, "C6–O7": 1.14, "Rh1–O9": 2.33, "C8–O9": 1.22}, "bader_charge_e": -0.4, "bader_charges_e": {"Rh1": 0.55, "C2": 0.85, "O3": -1.06, "C4": 0.88, "O5": -1.06, "C6": 1.06, "O7": -1.06, "C8": 0.65, "O9": -1.06}, "work_function_eV": {"the_layer_alone": 6.9, "with_it": 6.58}, "wavenumbers_cm-1": "712i 44 55 68 75 92 101 126 196 227 229 235 341 349 372 376 388 401 407 430 447 460 462 556 1509 1569 1604 1804 1834 2064", "to_the_nearest_spectators_Å": ["C8–C(l) 2.92", "C8–C(l) 3.01", "O5–O(l) 3.07"], "structure_Å": "Rh1 0.00 0.00 2.29; C2 1.58 -1.16 2.06; O3 2.41 -1.62 2.76; C4 -1.43 -1.45 2.07; O5 -1.92 -2.16 2.86; C6 0.14 -0.09 4.19; O7 0.24 -0.17 5.32; C8 -1.46 2.07 1.30; O9 -1.34 1.89 2.49; H10 -0.09 -0.25 -0.02; Rh(s) -1.53 -1.14 0.10; Rh(s) 1.38 -1.11 0.04; Rh(s) -0.10 1.43 -0.12; Rh(s) -2.84 1.30 -0.05; Rh(s) -1.48 3.66 0.01; C(l) -2.00 4.94 1.49; C(l) -4.10 0.63 1.47; O(l) -4.99 -2.26 2.68"}}, "notes": ["RhH(CO)4* is bound differently on the clean face (Rh to 3 Rh; C to 1 Rh (×3); H to 3 Rh), so the two faces' values are of unlike states.", "On the clean face, the Rh–H distance is already 2.10 Å in the minimum before the saddle, which is past what counts as a bond. "], "doubts": ["The barrier to getting through the layer from the gas has no estimate here, and may be what limits this step.", "Some of these results are doubtful; see the notes after them."], "notes_on_the_results": {"doubts": ["RhH(CO)4* has a ligand that touches its Rh only by another atom than the usual C, which is 2.83 Å away.", "In rev-vdW-DF2 2 of 7 starts of RhH(CO)4* didn't stay as they were. The lowest of those became RhH(CO)3* + CO*, 0.40 eV below the given state, which may be short-lived.", "On PET-MAD 10 of 56 starts of RhH(CO)4* broke up, so it may split where it reaches the slab, as most of those starts put it in a ready hole in the layer. Its state is only the lowest that stayed whole.", "RhH(CO)4* on the clean face is 0.26 eV higher in rev-vdW-DF2 in the lowest pose found with no bond past the usual limit.", "In rev-vdW-DF2 3 of 5 starts of RhH(CO)4* on the clean face didn't stay as they were. The lowest of those became RhH(CO)3* + CO*, 0.46 eV below the given state, which may be short-lived.", "On PET-MAD 87 of 112 starts of RhH(CO)4* on the clean face broke up, so it may split as it lands. Its state is only the lowest that stayed whole.", "Rh(CO)4* has a ligand that touches its Rh only by another atom than the usual C, which is 2.71 Å away.", "Rh(CO)4* on the clean face has a ligand that touches its Rh only by another atom than the usual C, which is 2.77 Å away."]}, "run_times": ["a search for a fragment's layers with the learned potential PET-MAD (104 atoms): 1,546 s on 16 vCPUs (AMD EPYC).", "anneals by molecular dynamics, and relaxations with a learned potential, and not DFT (76 atoms): 81 s on one shared H100.", "relaxations with a learned potential, and not DFT (76 atoms): 2 s on one shared H100.", "rev-vdW-DF2 relaxation of a slab in our DFT code, 5 runs (76 atoms): 43 to 188 s each on 16 vCPUs (AMD EPYC).", "rev-vdW-DF2 single point on a slab in our DFT code, with a search for lower electronic states, 3 runs (76 to 86 atoms): 25 to 1,070 s each on 16 vCPUs (AMD EPYC, Intel Xeon).", "a search for a fragment's poses with the learned potential PET-MAD (74 atoms): 1,387 s on 16 vCPUs (AMD EPYC).", "a search for a step's saddles with the learned potential PET-MAD, 3 runs (74 to 86 atoms): 1,180 to 2,003 s each on 16 vCPUs (AMD EPYC, Intel Xeon).", "a search for a fragment's poses among spectators with the learned potential PET-MAD (86 atoms): 527 s on 16 vCPUs (AMD EPYC).", "rev-vdW-DF2 search for a saddle and its ends in our DFT code, with the learned potential PET-MAD choosing the steps, 2 runs (86 atoms): 1,343 to 2,416 s each on 16 vCPUs (Intel Xeon).", "r²SCAN+rVV10 single point on a slab in our DFT code, with a search for lower electronic states, 2 runs (76 to 86 atoms): 157 to 563 s each on 16 vCPUs (AMD EPYC, Intel Xeon).", "optB88-vdW single point on a slab in our DFT code, with a search for lower electronic states, 2 runs (76 to 86 atoms): 47 to 249 s each on 16 vCPUs (AMD EPYC, Intel Xeon).", "RPBE single point on a slab in our DFT code, with a search for lower electronic states, 2 runs (76 to 86 atoms): 51 to 129 s each on 16 vCPUs (AMD EPYC, Intel Xeon).", "rev-vdW-DF2 force constants of an adsorbate by finite differences in our DFT code, 2 runs (86 atoms): 534 to 549 s each on 16 vCPUs (AMD EPYC)."]}